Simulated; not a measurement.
{"material": "amorphous SiO₂/largely crystalline HfO₂ with an oxide layer of 75% In and 25% Ca", "family": "dipole layers between amorphous silica and largely crystalline hafnia", "design": {"dopant": "Ca", "codopant": "In", "share": 75}, "added_cations_1e14_per_cm2": {"Ca": 1.81, "In": 5.44}, "method": "Learned potentials made this structure. NEP89 quenched the two films, and PET-MAD relaxed them, and then, with every mass set to 25 u, melted the middle of the stack at 5000 K, held it at 3200 K for 4.5 ps, cooled it to 1400 K in 9 ps and then to 100 K, and relaxed it. r²SCAN at 500 eV (PAW, Γ point, dipole correction) then relaxed it for up to 12 steps, towards 0.12 eV/Å. Atoms tagged 0 stayed where the potentials put them, and those tagged 2 moved as one body. The undoped stacks' and crystalline oxides' values were calculated beforehand in the DFT code, with the same PAW files. A threshold shift is the vacuum step of a blank, which is the same stack with a layer of HfO₂, less this stack's.", "check_against_measurements": "This method missed its check: for six elements, differences between mean shifts were 0.32 V off, where 0.25 was allowed and predicting no change gives 0.44. That supports a large change's direction, and not its size. The other quantities are unchecked. No measured shift was compared for Ca. No measured shift was compared for In.", "limits": "There is no silicon channel, gate metal or fixed charge, and the layer was put at the interface by hand. The potentials have no explicit long-range electrostatics. PET-MAD's energies favour large dipoles more than r²SCAN's do, so it probably exaggerates differences between layers. The slab's free faces can set its gap. The melt's height is fixed by an assumed volume for each oxide, which the added thickness mostly repeats.", "note": "This is one small glass. Its step scatters from glass to glass by 0.6 to 1.2 V, depending on the layer, so only the mean of many is a prediction. A state's shares are as the DFT code divides it among the atoms, and another division would give other shares.", "zero_of_the_shifts": "The blank only adds HfO₂ to HfO₂, which should shift nothing, yet its vacuum step lies 0.26 ± 0.05 V from that of the stack with no layer, for an unknown cause. So the zero of these shifts is unsure by about that much, and those from the blank were mostly more negative than the measured ones.", "threshold_shift_of_all_cells_V": {"mean": -0.485, "standard_error": 0.079, "cells": 127, "mean_from_the_stack_with_no_layer": -0.219}, "r2SCAN": {"vacuum_step_hafnia_less_silica_eV": -1.611, "slab_gap_eV": 3.347, "highest_filled_state_shares": {"O": 0.94, "Si": 0.0, "Hf": 0.05, "In": 0.0, "Ca": 0.0}, "lowest_empty_state_shares": {"O": 0.53, "Si": 0.04, "Hf": 0.02, "In": 0.4, "Ca": 0.01}, "threshold_shift_V": -0.034, "largest_force_left_eV_per_angstrom": 0.085, "dopants": {"Ca": {"effective_coordination_number": 5.68, "oxygen_bond_angstrom": 2.37, "share_of_its_oxygens_on_Si": 0.5, "share_of_its_oxygens_on_Hf": 0.58}, "In": {"effective_coordination_number": 4.25, "oxygen_bond_angstrom": 2.088, "share_of_its_oxygens_on_Si": 0.55, "share_of_its_oxygens_on_Hf": 0.55}}, "Si_O_Si_bridges": 41, "oxygens_on_one_Si": 14, "O_O_bonds": 0}, "structure_from_the_learned_potentials": {"cell_angstrom": [10.5, 10.5, 29.0], "elements": "O O O O O O Si Si Si O O O Si O Si Si Si Si O O O O O Si O O O Si O O Si O O O Si O O O Si O O Si O O O O O Si Si O Si O O O O O Si O O Si O Si O Si Si Si O O Si O O O O Hf Hf O Hf Hf O O Hf O O O Hf O O O O O O O Hf O Hf O O O O O Hf Hf O O O Hf Hf Hf O Hf O Hf O O O Hf O Hf O O O O O Hf O O O O O Hf O O Hf O Hf O O O Hf O O Hf Hf O In O O In In Ca In In O O O O O O O O In O Ca", "tags": "1100110000001101000110000111010110110110110000010000101110000101010101111222211212222121212221212122212221121111211212122121111222121111111122121111111111111111111", "positions_angstrom": [[2.439, 2.848, 11.343], [3.736, 4.807, 10.571], [2.245, 6.961, 6.145], [9.739, 0.756, 5.358], [1.875, 0.404, 11.127], [5.878, 10.406, 10.833], [4.377, 3.445, 6.926], [8.325, 4.834, 6.707], [2.793, 5.748, 7.073], [3.972, 4.904, 6.294], [1.731, 2.239, 8.996], [9.006, 8.667, 5.686], [6.968, 0.01, 12.031], [8.087, 9.411, 11.788], [6.05, 4.673, 8.934], [9.187, 2.066, 12.243], [5.438, 9.182, 6.763], [8.047, 7.608, 6.483], [8.058, 1.578, 7.129], [9.752, 1.837, 13.762], [3.539, 7.349, 10.988], [2.16, 9.079, 7.896], [0.265, 2.458, 6.935], [9.608, 6.411, 8.718], [4.755, 3.789, 8.487], [7.124, 4.298, 10.157], [3.382, 7.922, 13.683], [0.399, 10.295, 11.299], [3.973, 8.956, 6.087], [7.962, 5.899, 12.386], [6.451, 1.424, 7.007], [9.929, 1.102, 11.188], [2.438, 5.485, 12.626], [10.213, 9.863, 7.565], [8.33, 4.928, 11.118], [9.111, 3.613, 11.735], [1.187, 9.284, 5.488], [5.568, 6.15, 9.436], [3.353, 2.367, 14.294], [9.506, 5.06, 7.819], [9.333, 5.905, 10.234], [3.187, 4.15, 11.963], [5.422, 9.258, 8.406], [1.712, 4.614, 7.545], [3.032, 2.526, 6.813], [6.487, 8.022, 6.356], [5.645, 2.652, 6.295], [4.006, 6.253, 9.851], [9.346, 2.083, 6.269], [3.34, 6.514, 8.386], [2.411, 8.58, 6.36], [6.914, 4.845, 7.553], [7.601, 1.532, 12.265], [8.411, 7.38, 8.092], [0.264, 9.334, 10.014], [0.262, 9.431, 12.661], [2.5, 1.622, 10.279], [0.404, 7.352, 8.489], [8.251, 6.157, 5.77], [1.647, 2.975, 7.567], [6.047, 0.08, 6.203], [3.529, 6.739, 12.542], [5.942, 1.275, 8.54], [7.97, 4.542, 16.316], [10.173, 9.781, 5.944], [5.215, 0.116, 9.372], [8.738, 3.546, 5.785], [3.802, 0.836, 9.696], [0.667, 8.96, 8.509], [8.817, 3.173, 16.173], [6.79, 7.8, 14.127], [6.149, 10.371, 13.458], [0.601, 6.565, 18.521], [1.958, 4.474, 22.109], [8.955, 4.468, 22.115], [0.206, 0.332, 21.818], [0.212, 7.057, 23.211], [7.197, 8.249, 19.525], [5.479, 9.52, 19.998], [7.21, 5.583, 21.831], [8.789, 0.182, 17.795], [7.21, 0.334, 21.825], [5.461, 5.914, 23.642], [0.191, 3.054, 21.627], [3.708, 1.804, 23.21], [9.043, 3.891, 19.922], [1.956, 0.664, 23.628], [5.026, 6.669, 16.075], [5.455, 3.102, 23.595], [10.404, 9.176, 17.918], [1.967, 8.357, 23.574], [3.726, 8.306, 21.622], [0.203, 1.806, 23.21], [0.716, 3.718, 17.61], [3.716, 7.06, 23.21], [3.707, 4.268, 17.903], [8.962, 8.355, 23.588], [8.674, 5.944, 16.141], [1.962, 5.918, 23.634], [1.95, 3.104, 23.577], [5.462, 9.719, 22.106], [10.352, 8.023, 19.587], [8.958, 0.659, 23.635], [3.711, 0.334, 21.816], [5.466, 8.356, 23.585], [7.243, 3.197, 19.429], [4.38, 0.777, 16.903], [5.461, 4.468, 22.118], [2.531, 1.234, 16.849], [3.702, 2.986, 19.485], [2.131, 1.672, 19.47], [6.986, 9.111, 15.621], [5.453, 0.659, 23.633], [7.641, 1.461, 18.743], [1.887, 9.259, 19.88], [7.206, 1.806, 23.217], [10.302, 1.183, 18.818], [8.957, 9.718, 22.108], [10.422, 0.715, 16.371], [8.965, 5.912, 23.639], [3.716, 3.055, 21.629], [1.937, 6.304, 16.054], [3.714, 5.581, 21.826], [1.476, 0.126, 18.123], [3.48, 9.555, 17.835], [5.463, 4.1, 19.995], [6.807, 4.285, 15.159], [8.949, 3.102, 23.593], [7.204, 3.052, 21.632], [1.96, 9.723, 22.102], [5.552, 7.079, 19.282], [0.208, 5.58, 21.825], [3.861, 8.425, 19.494], [4.895, 9.51, 15.71], [0.376, 2.967, 19.477], [1.967, 4.293, 19.94], [8.827, 9.584, 19.929], [7.52, 8.874, 17.568], [3.237, 7.863, 16.2], [3.274, 7.01, 18.132], [0.206, 8.305, 21.625], [7.214, 7.059, 23.217], [1.942, 5.334, 17.79], [7.216, 8.304, 21.627], [0.274, 2.706, 15.709], [7.552, 0.454, 16.068], [2.065, 3.139, 14.868], [0.248, 10.154, 14.588], [4.156, 9.852, 13.684], [10.336, 7.383, 16.332], [5.283, 5.61, 17.88], [6.036, 5.929, 14.32], [2.864, 0.886, 13.737], [4.932, 1.768, 18.506], [7.072, 4.434, 17.753], [1.688, 9.038, 15.725], [4.66, 1.986, 15.271], [4.037, 3.376, 13.157], [8.676, 6.98, 19.624], [4.93, 5.979, 12.687], [8.529, 7.834, 12.957], [9.078, 8.781, 14.86], [7.083, 2.092, 14.625]]}, "structure_after_r2SCAN": {"cell_angstrom": [10.5, 10.5, 29.0], "elements": "O O O O O O Si Si Si O O O Si O Si Si Si Si O O O O O Si O O O Si O O Si O O O Si O O O Si O O Si O O O O O Si Si O Si O O O O O Si O O Si O Si O Si Si Si O O Si O O O O Hf Hf O Hf Hf O O Hf O O O Hf O O O O O O O Hf O Hf O O O O O Hf Hf O O O Hf Hf Hf O Hf O Hf O O O Hf O Hf O O O O O Hf O O O O O Hf O O Hf O Hf O O O Hf O O Hf Hf O In O O In In Ca In In O O O O O O O O In O Ca", "tags": "1100110000001101000110000111010110110110110000010000101110000101010101111222211212222121212221212122212221121111211212122121111222121111111122121111111111111111111", "positions_angstrom": [[2.339, 2.8, 11.359], [3.587, 4.767, 10.494], [2.245, 6.961, 6.145], [9.739, 0.756, 5.358], [1.888, 0.324, 11.048], [5.784, 10.354, 10.817], [4.377, 3.445, 6.926], [8.325, 4.834, 6.707], [2.793, 5.748, 7.073], [3.972, 4.904, 6.294], [1.731, 2.239, 8.996], [9.006, 8.667, 5.686], [6.953, -0.011, 11.923], [8.078, 9.407, 11.647], [6.05, 4.673, 8.934], [9.162, 2.029, 12.114], [5.438, 9.182, 6.763], [8.047, 7.608, 6.483], [8.058, 1.578, 7.129], [9.679, 1.753, 13.63], [3.418, 7.332, 10.933], [2.16, 9.079, 7.896], [0.265, 2.458, 6.935], [9.608, 6.411, 8.718], [4.755, 3.789, 8.487], [7.124, 4.244, 10.12], [3.244, 7.894, 13.582], [0.394, 10.274, 11.242], [3.973, 8.956, 6.087], [7.882, 5.807, 12.34], [6.451, 1.424, 7.007], [9.955, 1.094, 11.078], [2.294, 5.447, 12.56], [10.213, 9.863, 7.565], [8.316, 4.88, 11.067], [9.131, 3.585, 11.652], [1.187, 9.284, 5.488], [5.541, 6.114, 9.504], [3.293, 2.316, 14.155], [9.506, 5.06, 7.819], [9.307, 5.914, 10.234], [3.093, 4.13, 11.917], [5.422, 9.258, 8.406], [1.712, 4.614, 7.545], [3.032, 2.526, 6.813], [6.487, 8.022, 6.356], [5.645, 2.652, 6.295], [3.959, 6.22, 9.848], [9.346, 2.083, 6.269], [3.34, 6.514, 8.386], [2.411, 8.58, 6.36], [6.914, 4.845, 7.553], [7.576, 1.516, 12.081], [8.411, 7.38, 8.092], [0.213, 9.298, 9.991], [0.243, 9.386, 12.571], [2.476, 1.604, 10.27], [0.404, 7.352, 8.489], [8.251, 6.157, 5.77], [1.647, 2.975, 7.567], [6.047, 0.08, 6.203], [3.383, 6.694, 12.467], [5.942, 1.275, 8.54], [7.776, 4.455, 16.066], [10.173, 9.781, 5.944], [5.181, 0.119, 9.343], [8.738, 3.546, 5.785], [3.797, 0.881, 9.662], [0.667, 8.96, 8.509], [8.669, 3.124, 15.916], [6.579, 7.802, 13.812], [6.159, 10.373, 13.364], [0.397, 6.45, 18.219], [1.716, 4.338, 21.82], [8.713, 4.332, 21.826], [-0.036, 0.196, 21.529], [-0.031, 6.921, 22.922], [6.965, 8.093, 19.241], [5.252, 9.377, 19.716], [6.967, 5.447, 21.542], [8.595, 0.053, 17.598], [6.967, 0.198, 21.535], [5.218, 5.778, 23.353], [-0.052, 2.918, 21.338], [3.465, 1.668, 22.921], [8.803, 3.755, 19.636], [1.714, 0.528, 23.338], [4.881, 6.605, 15.83], [5.213, 2.966, 23.306], [10.169, 9.039, 17.647], [1.724, 8.221, 23.285], [3.483, 8.171, 21.333], [-0.04, 1.67, 22.92], [0.508, 3.609, 17.344], [3.474, 6.924, 22.921], [3.496, 4.134, 17.603], [8.72, 8.219, 23.298], [8.407, 5.894, 15.844], [1.72, 5.782, 23.344], [1.708, 2.968, 23.288], [5.219, 9.583, 21.817], [10.128, 7.886, 19.302], [8.716, 0.523, 23.346], [3.469, 0.198, 21.527], [5.224, 8.22, 23.296], [6.999, 3.074, 19.162], [4.228, 0.662, 16.712], [5.219, 4.332, 21.829], [2.39, 1.127, 16.628], [3.47, 2.876, 19.208], [1.912, 1.562, 19.196], [6.832, 9.051, 15.364], [5.211, 0.523, 23.344], [7.442, 1.349, 18.5], [1.659, 9.125, 19.59], [6.963, 1.67, 22.928], [10.108, 1.033, 18.612], [8.715, 9.582, 21.819], [10.28, 0.636, 16.204], [8.722, 5.776, 23.35], [3.473, 2.919, 21.34], [1.764, 6.205, 15.772], [3.471, 5.445, 21.536], [1.277, -0.005, 17.848], [3.326, 9.417, 17.578], [5.219, 4.009, 19.715], [6.612, 4.174, 14.924], [8.707, 2.966, 23.304], [6.961, 2.916, 21.343], [1.717, 9.587, 21.813], [5.329, 6.924, 19.034], [-0.034, 5.444, 21.536], [3.644, 8.28, 19.224], [4.756, 9.453, 15.474], [0.145, 2.84, 19.2], [1.739, 4.179, 19.655], [8.591, 9.445, 19.647], [7.276, 8.767, 17.316], [3.07, 7.766, 15.948], [3.074, 6.861, 17.876], [-0.037, 8.169, 21.336], [6.972, 6.923, 22.928], [1.748, 5.216, 17.493], [6.973, 8.168, 21.338], [0.139, 2.606, 15.478], [7.461, 0.356, 15.846], [1.96, 3.057, 14.673], [0.08, 10.052, 14.471], [4.137, 9.794, 13.436], [10.155, 7.25, 16.072], [5.078, 5.477, 17.596], [5.985, 5.883, 14.114], [2.877, 0.843, 13.548], [4.768, 1.667, 18.31], [6.883, 4.33, 17.496], [1.498, 8.959, 15.61], [4.572, 1.935, 15.158], [4.0, 3.375, 13.076], [8.459, 6.845, 19.339], [4.776, 5.922, 12.551], [8.4, 7.772, 12.77], [8.919, 8.673, 14.648], [6.955, 2.015, 14.452]]}, "run_times": ["melt and quench of 2 cells with the learned potential PET-MAD, 64 runs (163 atoms): 2,152 to 5,158 s each on 4 vCPUs (AMD EPYC, Intel Xeon).", "r²SCAN relaxation, 127 runs (163 atoms): 127 to 1,056 s each on 16 vCPUs (AMD EPYC, Intel Xeon).", "HSE06 single point, 4 runs (163 atoms): 449 to 488 s each on 16 vCPUs (AMD EPYC)."]}